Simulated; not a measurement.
{"formula": "AgCuCdSiS4", "space_group": "I-4", "property": "point defect", "of": {"defect": "Ag vacancy"}, "method": {"name": "DD-RSH-CAM supercell at one k-point, with the atoms held where r²SCAN left them after a search in PBEsol, and corrected for its size", "program": "VASP 6.6.1, with our DFT code for the band gap and the permittivities, and pydefect 0.10.1 for the correction", "known_error": "This sort of defect wasn't checked systematically, but donors' levels deeper than 0.1 eV were 0.4 eV from measured ones on average, and anion vacancies' 0.2 eV."}, "notes": ["Charges from +1 to −1 were calculated, in a supercell of 48 atoms whose images lie 10.3 Å apart. There, at one mean-value k-point, away from Γ, VASP relaxed six defect structures with PBEsol, and then, with r²SCAN, the best at each charge that the defect held. A relaxation stops, often at its first step in the second functional, once it is predicted to gain under 4 meV more in the first or 8 meV in the second, and that gain is counted. One that runs out of steps may have up to 50 meV left. The size correction (after Kumagai and Oba) uses a static permittivity of 8.5 to 9.9 by axis.", "A shallow level's depth isn't the hybrid's own, since the model takes its mass and permittivity from the study in r²SCAN.", "The remaining notes are on the crystal's structure and ground state.", "r²SCAN puts Cu's and Ag's filled d levels too high, so such a compound's gap is typically 0.6 to 1.1 eV too narrow, and can close."], "caution": "Some of these results are doubtful; see the notes after them.", "values": {"host_band_gap_eV": 2.72, "stable_charges": [0, -1], "transition_levels": [{"charges": "0/-1", "above_valence_band_eV": 0.15, "below_conduction_band_eV": 2.57, "kind": "shallow acceptor"}]}, "structure": {"cell": {"a": 5.555, "c": 10.663}, "sites": [["Ag", "2a", 0, 0, 0], ["Cu", "2b", 0, 0, 0.5], ["Cd", "2c", 0, 0.5, 0.25], ["Si", "2d", 0, 0.5, 0.75], ["S", "8g", 0.1992, 0.2644, 0.6291]], "relaxed_in": "r²SCAN", "starting_structure": "a calculated one from the Open Quantum Materials Database"}, "ground_state": {"method": "r²SCAN", "program": "our DFT code", "energy_above_hull_meV_per_atom": 11, "magnetic_order": "none"}, "notes_on_the_results": {"notes": ["VASP then ran DD-RSH-CAM on two of the defect's structures and on the perfect cell, with the atoms held. Those are the states that were stable in r²SCAN or might become so, and the hybrid hasn't tested any other charge. The valence-band top is the perfect cell's highest level, moved by r²SCAN's step from its k-point to the true top, and the gap of 2.7 eV is DD-RSH-CAM's by our DFT code. DD-RSH-CAM's share of exact exchange falls from 100% at short range to 16% at long range, which is the inverse of the crystal's electronic permittivity, and is half way between at 0.4 Å. In our tests DD-RSH-CAM gives Cu₂O its measured gap, but makes those of CuCl, CuBr and CuI 0.5 to 0.8 eV too wide.", "As the Fermi level rises through the gap, the defect's charge goes from 0 to −1. (0/−1) is shallow: no deeper state of its hole was found, and a hydrogen-like model with a calculated band mass of 0.95 free-electron masses binds it by roughly 0.15 eV. No positive state was found to be stable in the gap.", "Counting from the valence-band top, the study from r²SCAN's energies, in HSE06's gap of 2.1 eV, has (0/−1) shallow, about 0.15 eV from the valence-band top by a hydrogen-like model.", "At a charge of −1, its 4 nearest S (at first 2.53 Å away) move about 0.15 Å inwards.", "In DD-RSH-CAM some of the charge is in a band at a charge of 0, so that state is left out.", "These further numbers aren't settled. A state at a charge of 0 isn't counted, since some of the charge is in a band. If it is counted, then by DD-RSH-CAM's own states, at 0 and −1, (0/−1) lies 0.41 eV above the valence-band top. The energy of so spread a hole depends on the cell. At its one k-point, the perfect crystal's highest filled level lies 0.08 eV below the valence-band top, and the hole gains up to 0.28 eV by exchange with itself."]}, "run_times": {"this_property": ["Our DFT code, r²SCAN DFPT permittivity and Born charges with their ground state (8 atoms, 128 k-points, further k-points of its own for the field's response): 30 s on 16 vCPUs (AMD EPYC).", "Our DFT code, RPA@r²SCAN dielectric matrix at one q-point with its ground state (8 atoms, 4 k-points, 686 empty bands, 150 eV screening cutoff): 12 s on 16 vCPUs (AMD EPYC).", "Our DFT code, DD-RSH-CAM single point (8 atoms, 5×5×5 k-mesh): 64 s on 16 vCPUs (AMD EPYC).", "Our DFT code, DD-RSH-CAM's screened stand-in single point with band energies (8 atoms, 5×5×5 k-mesh, bands at 1 k-point): 93 s on 16 vCPUs (AMD EPYC).", "Our DFT code, r²SCAN single point (8 atoms, 4×4×4 k-mesh): 8 s on 4 vCPUs (AMD EPYC).", "Our DFT code, HSE06 single point with band energies (8 atoms, 5×5×5 k-mesh, bands at 1 k-point): 57 s on 16 vCPUs (AMD EPYC).", "Our DFT code, r²SCAN single point with band energies (8 atoms, 128 k-points, bands at 4 k-points): 10 s on 4 vCPUs (AMD EPYC).", "Our DFT code, r²SCAN DFPT Γ-point phonons, permittivity and Born charges with their ground state (8 atoms, 128 k-points, further k-points of its own for the field's response): 43 s on 16 vCPUs (AMD EPYC).", "pydefect, finite-size charge corrections, 6 runs: 2 to 3 s each on 4 vCPUs (AMD EPYC), summing to 16 s.", "Its runs, timed or not, include those on the perfect crystal, and the semilocal search for the defect's structures."]}}